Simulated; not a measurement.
{"pair": "O–Ar", "atomic_numbers": [8, 18], "series": ["Short-range repulsion between O and another atom", "Short-range repulsion between Ar and another atom"], "about": "The energy of two neutral atoms as they're pushed together, over that of the separate atoms in the same method. It sets how an ion scatters and slows in plasma etching, sputtering and implantation. Each value is that of the lowest electronic state found with the nuclei at rest. A real collision can be too fast to stay in that state, and can eject electrons, and in a solid the neighbours change the last few eV.", "method": "All-electron calculations in PySCF, spin-unrestricted, with scalar relativity (spin-free X2C), Gaussian nuclei, density fitting and no spin–orbit coupling. The basis is Dyall's uncontracted all-electron triple-zeta one, to which we added even-tempered diffuse functions, and d and f functions in its gaps. It has no counterpoise correction. Of the functionals, r²SCAN is the main one, and only ωB97M-V has a term for dispersion.", "search": "At each distance r²SCAN searched the spins and the numbers of filled σ, π, δ and φ orbitals, in the like double-zeta basis, with real orbitals and the symmetry C2v. It moved one electron at a time, tried the neighbouring distances' configurations and orbitals, and tried opposite spins on the two atoms. The other methods ranked up to twelve of its configurations within 2 eV of its lowest, in that basis. Its own lowest few and each of theirs were then run in the triple-zeta basis, where each method gives its lowest. They all start from r²SCAN's orbitals, so they can miss a state that it puts higher or lacks, as where Hartree–Fock would part the two spins further, or slide into another of the same symmetry. No solution's stability was tested, so one may be a saddle point, and too high. For each free atom, up to eight within 2 eV were run in every method. A d-block atom was also run from every high-spin filling of its s and d orbitals, and of their hybrids. Under about 100 eV, Hartree–Fock then made a like search of its own for the pair, and gives the lower of its two results. MP2 and CCSD(T) weren't run on that search's states.", "correlated_methods": "CCSD(T) is unrestricted MP2 in the triple-zeta basis, plus the difference between CCSD(T) and MP2 in the double-zeta one, without its highest empty orbitals. For the pair it's the lowest over the configurations that are lowest in r²SCAN, ωB97M-V or MP2. A run with an amplitude over 0.6 has broken down, and isn't counted, for the pair or for an atom. CCSD(T) also needs the same Hartree–Fock determinant in both bases. So under 100 eV it isn't given where a jump in the difference between their MP2 correlation energies suggests otherwise, as at about 0.2% of points. MP2 and CCSD(T) correlate all 26 electrons.", "formulas": "ZBL, Kr–C and Molière aren't calculations of this pair. They're the general screened Coulomb formulas that simulators of sputtering and implantation use, with the last two on Firsov's screening length, as in SDTrimSP's manual (Mutzke et al., report IPP 2019-02).", "numerical_checks": "A sample of 89 pairs was searched again, about twice as widely. Atoms with open d shells are the hardest to search, and there is one such atom in 39 of those pairs, and two in 14. Of the sample's 1845 distances, the second search was over 0.05 eV lower at 5 (at worst by 0.08 eV, for Mg–La at 2.2 Å, or 4% of its energy of 2.11 eV), and the first at 4 (at worst by 0.12 eV, for Br–Zr at 2 Å, or 7.1% of its energy of -1.67 eV). At 24 test geometries of 12 pairs, a much finer grid, exact integrals on the same density, and dropping fewer nearly dependent functions each moved r²SCAN's repulsion by at most 0.004 eV, and at most 0.7%.", "lab_check": "This sort of pair hasn't been checked against measurements, which we have only for pairs of noble gases. Pairs of noble gases missed our check against 26 curves of 14 pairs, which were fitted to the scattering of fast beams between 1954 and 1974, and mostly come from one review (Leonas, Sov. Phys. Usp. 15, 266 (1973)). At the middles of those curves, from 0.4 to 78 eV, r²SCAN's closest approach is off by a mean 5.4% (the mark was 5%, the signed mean is +3.7% and the worst 13%), CCSD(T)'s by 5.4% and the ZBL formula's by 9.7%. In its changes between pairs, of a mean 0.61 Å, r²SCAN is off by 21% (the mark was a third), with the right sign in 219 of the 222 over 0.1 Å.", "free_atoms_in_r²SCAN": {"O": {"spin": 2, "highest_filled_level_eV": -7.9}, "Ar": {"spin": 0, "highest_filled_level_eV": -10.71}}, "energies_eV": [{"distance_Å": 0.1, "r²SCAN": 10677.7, "LDA": 10667.2, "PBE0": 10677.1, "ωB97M-V": 10680.2, "Hartree–Fock": 10688.3, "MP2": 10678.7, "CCSD(T)": 10680.3, "ZBL": 10281.5, "Kr–C": 10674.9, "Molière": 10189.7}, {"distance_Å": 0.125, "r²SCAN": 7501.9, "LDA": 7490.9, "PBE0": 7501.1, "ωB97M-V": 7504.1, "Hartree–Fock": 7512.2, "MP2": 7503.1, "CCSD(T)": 7504.6, "ZBL": 7159.9, "Kr–C": 7457.5, "Molière": 7132.6}, {"distance_Å": 0.15, "r²SCAN": 5543.7, "LDA": 5532.4, "PBE0": 5543.0, "ωB97M-V": 5545.6, "Hartree–Fock": 5553.5, "MP2": 5545.4, "CCSD(T)": 5546.4, "ZBL": 5233.1, "Kr–C": 5474.7, "Molière": 5243.7}, {"distance_Å": 0.2, "r²SCAN": 3293.4, "LDA": 3283.6, "PBE0": 3292.6, "ωB97M-V": 3294.9, "Hartree–Fock": 3301.5, "MP2": 3295.0, "CCSD(T)": 3295.7, "ZBL": 3069.1, "Kr–C": 3253.4, "Molière": 3127.8}, {"distance_Å": 0.25, "r²SCAN": 2081.0, "LDA": 2073.0, "PBE0": 2080.4, "ωB97M-V": 2082.1, "Hartree–Fock": 2086.9, "MP2": 2081.8, "CCSD(T)": 2082.2, "ZBL": 1951.5, "Kr–C": 2104.9, "Molière": 2040.7}, {"distance_Å": 0.3, "r²SCAN": 1379.5, "LDA": 1372.6, "PBE0": 1379.1, "ωB97M-V": 1380.5, "Hartree–Fock": 1384.3, "MP2": 1379.9, "CCSD(T)": 1380.3, "ZBL": 1309.4, "Kr–C": 1439.3, "Molière": 1416.2}, {"distance_Å": 0.35, "r²SCAN": 957.6, "LDA": 951.0, "PBE0": 957.0, "ωB97M-V": 958.2, "Hartree–Fock": 961.8, "MP2": 957.8, "CCSD(T)": 958.1, "ZBL": 913.8, "Kr–C": 1023.0, "Molière": 1028.0}, {"distance_Å": 0.4, "r²SCAN": 693.5, "LDA": 687.3, "PBE0": 693.0, "ωB97M-V": 694.0, "Hartree–Fock": 697.8, "MP2": 693.7, "CCSD(T)": 694.1, "ZBL": 657.6, "Kr–C": 748.5, "Molière": 771.6}, {"distance_Å": 0.45, "r²SCAN": 520.6, "LDA": 515.1, "PBE0": 520.2, "ωB97M-V": 521.2, "Hartree–Fock": 525.1, "MP2": 520.9, "CCSD(T)": 521.4, "ZBL": 485.0, "Kr–C": 560.1, "Molière": 594.2}, {"distance_Å": 0.5, "r²SCAN": 400.2, "LDA": 395.4, "PBE0": 399.9, "ωB97M-V": 400.7, "Hartree–Fock": 404.6, "MP2": 400.6, "CCSD(T)": 401.0, "ZBL": 365.2, "Kr–C": 426.9, "Molière": 466.6}, {"distance_Å": 0.6, "r²SCAN": 234.3, "LDA": 230.7, "PBE0": 234.1, "ωB97M-V": 234.7, "Hartree–Fock": 237.8, "MP2": 234.5, "CCSD(T)": 234.8, "ZBL": 217.4, "Kr–C": 259.1, "Molière": 300.3}, {"distance_Å": 0.7, "r²SCAN": 131.8, "LDA": 128.9, "PBE0": 131.6, "ωB97M-V": 132.0, "Hartree–Fock": 134.4, "MP2": 131.9, "CCSD(T)": 132.1, "ZBL": 136.2, "Kr–C": 164.6, "Molière": 201.1}, {"distance_Å": 0.8, "r²SCAN": 73.64, "LDA": 71.24, "PBE0": 73.49, "ωB97M-V": 73.82, "Hartree–Fock": 76.05, "MP2": 73.75, "CCSD(T)": 74.0, "ZBL": 88.61, "Kr–C": 108.5, "Molière": 138.2}, {"distance_Å": 0.9, "r²SCAN": 41.28, "LDA": 39.15, "PBE0": 41.16, "ωB97M-V": 41.43, "Hartree–Fock": 43.65, "MP2": 41.4, "CCSD(T)": 41.66, "ZBL": 59.38, "Kr–C": 73.56, "Molière": 96.75}, {"distance_Å": 1.0, "r²SCAN": 23.26, "LDA": 21.29, "PBE0": 23.14, "ωB97M-V": 23.38, "Hartree–Fock": 25.66, "MP2": 23.36, "CCSD(T)": 23.63, "ZBL": 40.73, "Kr–C": 51.06, "Molière": 68.68}, {"distance_Å": 1.1, "r²SCAN": 13.22, "LDA": 11.37, "PBE0": 13.12, "ωB97M-V": 13.34, "Hartree–Fock": 15.72, "MP2": 13.3, "CCSD(T)": 13.58, "ZBL": 28.48, "Kr–C": 36.13, "Molière": 49.28}, {"distance_Å": 1.2, "r²SCAN": 7.671, "LDA": 5.92, "PBE0": 7.602, "ωB97M-V": 7.78, "Hartree–Fock": 10.27, "MP2": 7.721, "CCSD(T)": 8.017, "ZBL": 20.24, "Kr–C": 25.96, "Molière": 35.67}, {"distance_Å": 1.3, "r²SCAN": 4.64, "LDA": 2.975, "PBE0": 4.609, "ωB97M-V": 4.742, "Hartree–Fock": 7.325, "MP2": 4.676, "CCSD(T)": 4.969, "ZBL": 14.59, "Kr–C": 18.89, "Molière": 26.0}, {"distance_Å": 1.4, "r²SCAN": 3.022, "LDA": 1.438, "PBE0": 3.027, "ωB97M-V": 3.105, "Hartree–Fock": 5.742, "MP2": 3.064, "CCSD(T)": 3.322, "ZBL": 10.65, "Kr–C": 13.89, "Molière": 19.07}, {"distance_Å": 1.5, "r²SCAN": 2.193, "LDA": 0.693, "PBE0": 2.228, "ωB97M-V": 2.247, "Hartree–Fock": 4.869, "MP2": 2.274, "CCSD(T)": 2.453, "ZBL": 7.871, "Kr–C": 10.3, "Molière": 14.06}, {"distance_Å": 1.6, "r²SCAN": 1.812, "LDA": 0.4, "PBE0": 1.868, "ωB97M-V": 1.827, "Hartree–Fock": 4.361, "MP2": 1.962, "CCSD(T)": 2.025, "ZBL": 5.878, "Kr–C": 7.695, "Molière": 10.41}, {"distance_Å": 1.8, "r²SCAN": 1.71, "LDA": 0.484, "PBE0": 1.781, "ωB97M-V": 1.636, "Hartree–Fock": 3.03, "MP2": 1.991, "CCSD(T)": 1.817, "ZBL": 3.375, "Kr–C": 4.368, "Molière": 5.773}, {"distance_Å": 2.0, "r²SCAN": 0.821, "LDA": 0.252, "PBE0": 0.904, "ωB97M-V": 0.97, "Hartree–Fock": 1.572, "MP2": 1.117, "CCSD(T)": 1.073, "ZBL": 2.007, "Kr–C": 2.522, "Molière": 3.241}, {"distance_Å": 2.2, "r²SCAN": 0.344, "LDA": -0.053, "PBE0": 0.408, "ωB97M-V": 0.433, "Hartree–Fock": 0.787, "MP2": 0.523, "CCSD(T)": 0.496, "ZBL": 1.23, "Kr–C": 1.475, "Molière": 1.838}, {"distance_Å": 2.4, "r²SCAN": 0.126, "LDA": -0.138, "PBE0": 0.175, "ωB97M-V": 0.176, "Hartree–Fock": 0.385, "MP2": 0.228, "CCSD(T)": 0.214, "ZBL": 0.774, "Kr–C": 0.871, "Molière": 1.051}, {"distance_Å": 2.6, "r²SCAN": 0.033, "LDA": -0.136, "PBE0": 0.069, "ωB97M-V": 0.06, "Hartree–Fock": 0.185, "MP2": 0.089, "CCSD(T)": 0.081, "ZBL": 0.498, "Kr–C": 0.519, "Molière": 0.605}, {"distance_Å": 2.8, "r²SCAN": -0.002, "LDA": -0.108, "PBE0": 0.022, "ωB97M-V": 0.012, "Hartree–Fock": 0.088, "MP2": 0.027, "CCSD(T)": 0.023, "ZBL": 0.326, "Kr–C": 0.311, "Molière": 0.351}], "closest_approach": {"about": "The turning point of a head-on collision with that energy in the centre-of-mass frame, by interpolating each method's energies.", "values": [{"energy_eV": 1, "distance_Å": {"r²SCAN": 1.955, "LDA": 1.448, "PBE0": 1.974, "ωB97M-V": 1.99, "Hartree–Fock": 2.132, "MP2": 2.032, "CCSD(T)": 2.022, "ZBL": 2.288, "Kr–C": 2.347, "Molière": 2.418}, "formulas'_errors_in_%_of_r²SCAN's_distance": {"ZBL": 17.1, "Kr–C": 20.1, "Molière": 23.7}, "of_the_methods_but_Hartree–Fock": {"spread_in_%_of_r²SCAN's_distance": 29.9, "against_ZBL": "all stop the atoms closer together"}}, {"energy_eV": 3, "distance_Å": {"r²SCAN": 1.402, "LDA": 1.299, "PBE0": 1.403, "ωB97M-V": 1.409, "Hartree–Fock": 1.804, "MP2": 1.406, "CCSD(T)": 1.43, "ZBL": 1.844, "Kr–C": 1.936, "Molière": 2.027}, "formulas'_errors_in_%_of_r²SCAN's_distance": {"ZBL": 31.5, "Kr–C": 38.1, "Molière": 44.6}, "of_the_methods_but_Hartree–Fock": {"spread_in_%_of_r²SCAN's_distance": 9.4, "against_ZBL": "all stop the atoms closer together"}}, {"energy_eV": 10, "distance_Å": {"r²SCAN": 1.151, "LDA": 1.12, "PBE0": 1.149, "ωB97M-V": 1.153, "Hartree–Fock": 1.207, "MP2": 1.152, "CCSD(T)": 1.157, "ZBL": 1.421, "Kr–C": 1.51, "Molière": 1.613}, "formulas'_errors_in_%_of_r²SCAN's_distance": {"ZBL": 23.5, "Kr–C": 31.2, "Molière": 40.2}, "of_the_methods_but_Hartree–Fock": {"spread_in_%_of_r²SCAN's_distance": 3.2, "against_ZBL": "all stop the atoms closer together"}}, {"energy_eV": 30, "distance_Å": {"r²SCAN": 0.955, "LDA": 0.944, "PBE0": 0.955, "ωB97M-V": 0.956, "Hartree–Fock": 0.97, "MP2": 0.956, "CCSD(T)": 0.958, "ZBL": 1.085, "Kr–C": 1.156, "Molière": 1.255}, "formulas'_errors_in_%_of_r²SCAN's_distance": {"ZBL": 13.6, "Kr–C": 21.0, "Molière": 31.3}, "of_the_methods_but_Hartree–Fock": {"spread_in_%_of_r²SCAN's_distance": 1.4, "against_ZBL": "all stop the atoms closer together"}}, {"energy_eV": 100, "distance_Å": {"r²SCAN": 0.747, "LDA": 0.743, "PBE0": 0.747, "ωB97M-V": 0.748, "Hartree–Fock": 0.752, "MP2": 0.748, "CCSD(T)": 0.748, "ZBL": 0.771, "Kr–C": 0.82, "Molière": 0.891}, "formulas'_errors_in_%_of_r²SCAN's_distance": {"ZBL": 3.2, "Kr–C": 9.8, "Molière": 19.1}, "of_the_methods_but_Hartree–Fock": {"spread_in_%_of_r²SCAN's_distance": 0.7, "against_ZBL": "all stop the atoms closer together"}}, {"energy_eV": 300, "distance_Å": {"r²SCAN": 0.554, "LDA": 0.552, "PBE0": 0.554, "ωB97M-V": 0.555, "Hartree–Fock": 0.557, "MP2": 0.554, "CCSD(T)": 0.555, "ZBL": 0.537, "Kr–C": 0.57, "Molière": 0.6}, "formulas'_errors_in_%_of_r²SCAN's_distance": {"ZBL": -3.2, "Kr–C": 2.8, "Molière": 8.3}, "of_the_methods_but_Hartree–Fock": {"spread_in_%_of_r²SCAN's_distance": 0.5, "against_ZBL": "all stop the atoms farther apart"}}, {"energy_eV": 1000, "distance_Å": {"r²SCAN": 0.3437, "LDA": 0.3428, "PBE0": 0.3436, "ωB97M-V": 0.3438, "Hartree–Fock": 0.3443, "MP2": 0.3437, "CCSD(T)": 0.3438, "ZBL": 0.337, "Kr–C": 0.3535, "Molière": 0.3546}, "formulas'_errors_in_%_of_r²SCAN's_distance": {"ZBL": -2.0, "Kr–C": 2.8, "Molière": 3.2}, "of_the_methods_but_Hartree–Fock": {"spread_in_%_of_r²SCAN's_distance": 0.3, "against_ZBL": "all stop the atoms farther apart"}}, {"energy_eV": 3000, "distance_Å": {"r²SCAN": 0.2097, "LDA": 0.2094, "PBE0": 0.2097, "ωB97M-V": 0.2098, "Hartree–Fock": 0.21, "MP2": 0.2098, "CCSD(T)": 0.2098, "ZBL": 0.2023, "Kr–C": 0.2087, "Molière": 0.2045}, "formulas'_errors_in_%_of_r²SCAN's_distance": {"ZBL": -3.5, "Kr–C": -0.5, "Molière": -2.5}, "of_the_methods_but_Hartree–Fock": {"spread_in_%_of_r²SCAN's_distance": 0.2, "against_ZBL": "all stop the atoms farther apart"}}]}, "momentum_transfer_cross_section": {"about": "The classical scattering integral of 1 − cos θ over the impact area, at that energy in the centre-of-mass frame, by our own quadrature. A calculated curve counts only where it's positive, so the pair's attraction is left out. The nuclear stopping is the energy that the moving atom loses to one at rest, integrated over the impact area, and so is that area times half its loss in a head-on collision. It's for the elements' mean masses, and leaves out electronic stopping.", "values": [{"energy_eV": 100, "area_Å²": {"r²SCAN": 2.04, "LDA": 2.03, "PBE0": 2.04, "ωB97M-V": 2.04, "Hartree–Fock": 2.06, "MP2": 2.04, "CCSD(T)": 2.04, "ZBL": 2.34, "Kr–C": 2.65, "Molière": 3.15}, "formulas'_errors_in_%_of_r²SCAN's_area": {"ZBL": 14.5, "Kr–C": 29.9, "Molière": 54.2}, "nuclear_stopping": {"O on Ar": {"energy_in_the_laboratory_eV": 140, "eV_Å²": {"r²SCAN": 117.0, "ZBL": 134.0}}, "Ar on O": {"energy_in_the_laboratory_eV": 350, "eV_Å²": {"r²SCAN": 292.0, "ZBL": 334.0}}}}, {"energy_eV": 300, "area_Å²": {"r²SCAN": 1.21, "LDA": 1.21, "PBE0": 1.21, "ωB97M-V": 1.21, "Hartree–Fock": 1.22, "MP2": 1.21, "CCSD(T)": 1.21, "ZBL": 1.18, "Kr–C": 1.34, "Molière": 1.54}, "formulas'_errors_in_%_of_r²SCAN's_area": {"ZBL": -2.4, "Kr–C": 10.4, "Molière": 27.0}, "nuclear_stopping": {"O on Ar": {"energy_in_the_laboratory_eV": 420, "eV_Å²": {"r²SCAN": 208.0, "ZBL": 203.0}}, "Ar on O": {"energy_in_the_laboratory_eV": 1049, "eV_Å²": {"r²SCAN": 520.0, "ZBL": 507.0}}}}, {"energy_eV": 1000, "area_Å²": {"r²SCAN": 0.528, "LDA": 0.525, "PBE0": 0.528, "ωB97M-V": 0.529, "Hartree–Fock": 0.531, "MP2": 0.529, "CCSD(T)": 0.529, "ZBL": 0.498, "Kr–C": 0.556, "Molière": 0.587}, "formulas'_errors_in_%_of_r²SCAN's_area": {"ZBL": -5.7, "Kr–C": 5.2, "Molière": 11.0}, "nuclear_stopping": {"O on Ar": {"energy_in_the_laboratory_eV": 1400, "eV_Å²": {"r²SCAN": 302.0, "ZBL": 285.0}}, "Ar on O": {"energy_in_the_laboratory_eV": 3497, "eV_Å²": {"r²SCAN": 755.0, "ZBL": 712.0}}}}, {"energy_eV": 3000, "area_Å²": {"r²SCAN": 0.209, "LDA": 0.208, "PBE0": 0.209, "ωB97M-V": 0.209, "Hartree–Fock": 0.209, "MP2": 0.209, "CCSD(T)": 0.209, "ZBL": 0.197, "Kr–C": 0.213, "Molière": 0.21}, "formulas'_errors_in_%_of_r²SCAN's_area": {"ZBL": -5.9, "Kr–C": 2.0, "Molière": 0.5}, "nuclear_stopping": {"O on Ar": {"energy_in_the_laboratory_eV": 4201, "eV_Å²": {"r²SCAN": 359.0, "ZBL": 337.0}}, "Ar on O": {"energy_in_the_laboratory_eV": 10491, "eV_Å²": {"r²SCAN": 895.0, "ZBL": 842.0}}}}]}, "electronic_states": {"about": "In r²SCAN. The screening is the energy as a share of the bare nuclei's repulsion. The spin is the excess of electrons with one spin over those with the other, or 2S. Where S² is well over S(S + 1), the determinant mixes several spin states, and its spin needn't be the true ground state's. Other methods' spins are given where their lowest configuration's differs. A dipole is positive if the second atom's end is. The next configuration's energy is over the lowest's, and is given only where one that was run lies within 1 eV. It has to differ in its numbers of σ, π, δ or φ electrons, or of doubly filled orbitals.", "values": [{"distance_Å": 0.1, "screening": 0.515, "electrons": "13 σ, 12 π, 1 δ", "spin": 2, "S²": 2.0, "highest_filled_level_eV": -3.08, "dipole_D": 3.01, "starts_tried": 16}, {"distance_Å": 0.125, "screening": 0.452, "electrons": "13 σ, 12 π, 1 δ", "spin": 2, "S²": 2.0, "highest_filled_level_eV": -2.17, "dipole_D": 2.55, "next_configuration_eV": 0.45, "starts_tried": 16}, {"distance_Å": 0.15, "screening": 0.401, "electrons": "13 σ, 12 π, 1 δ", "spin": 2, "S²": 2.0, "highest_filled_level_eV": -1.75, "dipole_D": 2.12, "spin_in_other_methods": {"LDA": 0, "ωB97M-V": 0, "Hartree–Fock": 0, "MP2": 0, "CCSD(T)": 0}, "next_configuration_eV": 0.56, "starts_tried": 12}, {"distance_Å": 0.2, "screening": 0.318, "electrons": "13 σ, 12 π, 1 δ", "spin": 2, "S²": 2.0, "highest_filled_level_eV": -1.75, "dipole_D": 1.56, "spin_in_other_methods": {"LDA": 0, "PBE0": 0, "ωB97M-V": 0, "Hartree–Fock": 0, "MP2": 0, "CCSD(T)": 0}, "next_configuration_eV": 0.11, "starts_tried": 9}, {"distance_Å": 0.25, "screening": 0.251, "electrons": "13 σ, 12 π, 1 δ", "spin": 2, "S²": 2.0, "highest_filled_level_eV": -2.08, "dipole_D": 1.27, "spin_in_other_methods": {"LDA": 0, "PBE0": 0, "ωB97M-V": 0, "Hartree–Fock": 0, "MP2": 0, "CCSD(T)": 0}, "next_configuration_eV": 0.27, "starts_tried": 12}, {"distance_Å": 0.3, "screening": 0.2, "electrons": "13 σ, 12 π, 1 δ", "spin": 2, "S²": 2.0, "highest_filled_level_eV": -2.35, "dipole_D": 1.05, "spin_in_other_methods": {"LDA": 0, "PBE0": 0, "ωB97M-V": 0, "Hartree–Fock": 0, "MP2": 0, "CCSD(T)": 0}, "next_configuration_eV": 0.37, "starts_tried": 12}, {"distance_Å": 0.35, "screening": 0.162, "electrons": "13 σ, 12 π, 1 δ", "spin": 2, "S²": 2.0, "highest_filled_level_eV": -2.34, "dipole_D": 0.66, "spin_in_other_methods": {"LDA": 0, "PBE0": 0, "ωB97M-V": 0, "Hartree–Fock": 0, "MP2": 0, "CCSD(T)": 0}, "next_configuration_eV": 0.03, "starts_tried": 12}, {"distance_Å": 0.4, "screening": 0.134, "electrons": "14 σ, 12 π", "spin": 0, "S²": 0.0, "highest_filled_level_eV": -3.89, "dipole_D": 1.43, "next_configuration_eV": 0.87, "starts_tried": 10}, {"distance_Å": 0.45, "screening": 0.113, "electrons": "14 σ, 12 π", "spin": 0, "S²": 0.0, "highest_filled_level_eV": -4.06, "dipole_D": -0.31, "starts_tried": 10}, {"distance_Å": 0.5, "screening": 0.0965, "electrons": "14 σ, 12 π", "spin": 0, "S²": 0.0, "highest_filled_level_eV": -4.83, "dipole_D": -2.01, "starts_tried": 5}, {"distance_Å": 0.6, "screening": 0.0678, "electrons": "14 σ, 12 π", "spin": 0, "S²": 0.0, "highest_filled_level_eV": -5.31, "dipole_D": -3.4, "starts_tried": 5}, {"distance_Å": 0.7, "screening": 0.0445, "electrons": "14 σ, 12 π", "spin": 0, "S²": 0.0, "highest_filled_level_eV": -4.67, "dipole_D": -3.28, "starts_tried": 5}, {"distance_Å": 0.8, "screening": 0.0284, "electrons": "14 σ, 12 π", "spin": 0, "S²": 0.0, "highest_filled_level_eV": -4.71, "dipole_D": -2.49, "starts_tried": 5}, {"distance_Å": 0.9, "screening": 0.0179, "electrons": "14 σ, 12 π", "spin": 0, "S²": 0.0, "highest_filled_level_eV": -5.04, "dipole_D": -1.39, "starts_tried": 5}, {"distance_Å": 1.0, "screening": 0.0112, "electrons": "14 σ, 12 π", "spin": 0, "S²": 0.0, "highest_filled_level_eV": -5.48, "dipole_D": -0.25, "starts_tried": 5}, {"distance_Å": 1.1, "screening": 0.00701, "electrons": "14 σ, 12 π", "spin": 0, "S²": 0.0, "highest_filled_level_eV": -5.88, "dipole_D": 0.77, "starts_tried": 5}, {"distance_Å": 1.2, "screening": 0.00444, "electrons": "14 σ, 12 π", "spin": 0, "S²": 0.0, "highest_filled_level_eV": -6.17, "dipole_D": 1.59, "starts_tried": 5}, {"distance_Å": 1.3, "screening": 0.00291, "electrons": "14 σ, 12 π", "spin": 0, "S²": 0.0, "highest_filled_level_eV": -6.36, "dipole_D": 2.2, "starts_tried": 5}, {"distance_Å": 1.4, "screening": 0.00204, "electrons": "14 σ, 12 π", "spin": 0, "S²": 0.0, "highest_filled_level_eV": -6.48, "dipole_D": 2.6, "starts_tried": 5}, {"distance_Å": 1.5, "screening": 0.00159, "electrons": "14 σ, 12 π", "spin": 0, "S²": 0.0, "highest_filled_level_eV": -6.58, "dipole_D": 2.84, "starts_tried": 6}, {"distance_Å": 1.6, "screening": 0.0014, "electrons": "14 σ, 12 π", "spin": 0, "S²": 0.0, "highest_filled_level_eV": -6.67, "dipole_D": 2.94, "starts_tried": 7}, {"distance_Å": 1.8, "screening": 0.00148, "electrons": "14 σ, 12 π", "spin": 0, "S²": 0.0, "highest_filled_level_eV": -6.92, "dipole_D": 2.87, "spin_in_other_methods": {"Hartree–Fock": 2}, "next_configuration_eV": 0.1, "starts_tried": 8}, {"distance_Å": 2.0, "screening": 0.000792, "electrons": "15 σ, 11 π", "spin": 2, "S²": 2.01, "highest_filled_level_eV": -7.15, "dipole_D": 1.06, "starts_tried": 9}, {"distance_Å": 2.2, "screening": 0.000365, "electrons": "15 σ, 11 π", "spin": 2, "S²": 2.01, "highest_filled_level_eV": -7.4, "dipole_D": 0.76, "next_configuration_eV": 0.82, "starts_tried": 9}, {"distance_Å": 2.4, "screening": 0.000146, "electrons": "15 σ, 11 π", "spin": 2, "S²": 2.01, "highest_filled_level_eV": -7.59, "dipole_D": 0.5, "next_configuration_eV": 0.44, "starts_tried": 10}, {"distance_Å": 2.6, "screening": 4.17e-05, "electrons": "15 σ, 11 π", "spin": 2, "S²": 2.01, "highest_filled_level_eV": -7.72, "dipole_D": 0.32, "next_configuration_eV": 0.24, "starts_tried": 10}, {"distance_Å": 2.8, "screening": -3.18e-06, "electrons": "15 σ, 11 π", "spin": 2, "S²": 2.01, "highest_filled_level_eV": -7.8, "dipole_D": 0.2, "next_configuration_eV": 0.12, "starts_tried": 10}]}, "convergence_with_the_basis": [{"distance_Å": 0.2, "r²SCAN_eV": {"double_zeta": 3307.8, "triple_zeta": 3293.4, "quadruple_zeta": 3292.7}, "triple_over_quadruple_in_%": 0.0}, {"distance_Å": 0.6, "r²SCAN_eV": {"double_zeta": 237.8, "triple_zeta": 234.3, "quadruple_zeta": 234.1}, "triple_over_quadruple_in_%": 0.1}, {"distance_Å": 1.0, "r²SCAN_eV": {"double_zeta": 24.26, "triple_zeta": 23.26, "quadruple_zeta": 23.21}, "triple_over_quadruple_in_%": 0.2}, {"distance_Å": 1.4, "r²SCAN_eV": {"double_zeta": 3.27, "triple_zeta": 3.022, "quadruple_zeta": 3.0}, "triple_over_quadruple_in_%": 0.7}], "against_VASP": {"about": "How close VASP's PAW files can come. These are other runs than those above: r²SCAN without spin and with Fermi smearing of 0.3 eV, for the pair and its atoms, so that both codes treat spin and occupations alike. The values are free energies. VASP had its PBE-made files, a cubic box of 11 Å and the stated cutoff. Its error is against PySCF with all electrons, and includes those of its frozen cores, its overlapping spheres, its cutoff and its box, and that of PySCF's basis. The box's reached 3.5% in tests with Cs, at 3 eV. VASP's error is given as a percentage only where the all-electron repulsion is over 3 eV. A null is a run that didn't converge or finish, as VASP's may not where its spheres overlap far.", "values": [{"distance_Å": 0.6, "all_electrons_eV": 232.6, "VASP_eV": {"O and Ar at 400 eV": 212.3, "O_h_GW and Ar_GW at 900 eV": 225.5}, "error_in_%": {"O and Ar at 400 eV": -8.7, "O_h_GW and Ar_GW at 900 eV": -3.0}}, {"distance_Å": 0.7, "all_electrons_eV": 130.0, "VASP_eV": {"O and Ar at 400 eV": 122.2, "O_h_GW and Ar_GW at 900 eV": 126.3}, "error_in_%": {"O and Ar at 400 eV": -6.0, "O_h_GW and Ar_GW at 900 eV": -2.9}}, {"distance_Å": 0.8, "all_electrons_eV": 71.89, "VASP_eV": {"O and Ar at 400 eV": 69.79, "O_h_GW and Ar_GW at 900 eV": 70.57}, "error_in_%": {"O and Ar at 400 eV": -2.9, "O_h_GW and Ar_GW at 900 eV": -1.8}}, {"distance_Å": 0.9, "all_electrons_eV": 39.54, "VASP_eV": {"O and Ar at 400 eV": 39.46, "O_h_GW and Ar_GW at 900 eV": 39.55}, "error_in_%": {"O and Ar at 400 eV": -0.2, "O_h_GW and Ar_GW at 900 eV": 0.0}}, {"distance_Å": 1.0, "all_electrons_eV": 21.51, "VASP_eV": {"O and Ar at 400 eV": 21.92, "O_h_GW and Ar_GW at 900 eV": 21.78}, "error_in_%": {"O and Ar at 400 eV": 1.9, "O_h_GW and Ar_GW at 900 eV": 1.2}}, {"distance_Å": 1.1, "all_electrons_eV": 11.48, "VASP_eV": {"O and Ar at 400 eV": 11.86, "O_h_GW and Ar_GW at 900 eV": 11.69}, "error_in_%": {"O and Ar at 400 eV": 3.3, "O_h_GW and Ar_GW at 900 eV": 1.8}}, {"distance_Å": 1.2, "all_electrons_eV": 5.925, "VASP_eV": {"O and Ar at 400 eV": 6.189, "O_h_GW and Ar_GW at 900 eV": 6.058}, "error_in_%": {"O and Ar at 400 eV": 4.5, "O_h_GW and Ar_GW at 900 eV": 2.3}}, {"distance_Å": 1.3, "all_electrons_eV": 2.894, "VASP_eV": {"O and Ar at 400 eV": 3.066, "O_h_GW and Ar_GW at 900 eV": 2.967}}, {"distance_Å": 1.4, "all_electrons_eV": 1.275, "VASP_eV": {"O and Ar at 400 eV": 1.382, "O_h_GW and Ar_GW at 900 eV": 1.308}}, {"distance_Å": 1.5, "all_electrons_eV": 0.446, "VASP_eV": {"O and Ar at 400 eV": 0.508, "O_h_GW and Ar_GW at 900 eV": 0.457}}, {"distance_Å": 1.6, "all_electrons_eV": 0.06, "VASP_eV": {"O and Ar at 400 eV": 0.095, "O_h_GW and Ar_GW at 900 eV": 0.062}}, {"distance_Å": 1.8, "all_electrons_eV": -0.095, "VASP_eV": {"O and Ar at 400 eV": -0.083, "O_h_GW and Ar_GW at 900 eV": -0.098}}]}, "run_times": ["a free atom's levels in PySCF, in r²SCAN and then Hartree–Fock, to choose its frozen core, 2 runs (1 atoms): 2 to 3 s each on 16 vCPUs (AMD EPYC).", "all-electron runs of a free atom in PySCF: a search of its configurations in r²SCAN, and then LDA, PBE0, ωB97M-V, Hartree–Fock, MP2 and CCSD(T), 2 runs (1 atoms): 5 to 14 s each on 16 vCPUs (AMD EPYC).", "all-electron runs of the pair at each distance in PySCF: a search of its configurations in r²SCAN, and then LDA, PBE0, ωB97M-V, Hartree–Fock, MP2 and CCSD(T) (2 atoms): 1,211 s on 16 vCPUs (AMD EPYC).", "a search of the pair's configurations, in all-electron Hartree–Fock in PySCF (2 atoms): 40 s on 16 vCPUs (Intel Xeon).", "all-electron r²SCAN single points without spin in PySCF, of the pair and its atoms (2 atoms): 21 s on 16 vCPUs (AMD EPYC)."]}